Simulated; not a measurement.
{"formula": "Ge3N4", "space_group": "Fd-3m", "property": "the elastic constants, and the bulk, shear and Young's moduli", "method": {"name": "small strains, starting from the crystal as relaxed in r²SCAN+D4", "program": "our DFT code", "run_in": "r²SCAN+D4", "as_run": ["Our DFT code strained the relaxed crystal, in r²SCAN+D4."], "in_general": "The cell is strained slightly along each independent direction, its atoms are relaxed, and the elastic constants are read from the stresses, in the ground state's own method and magnetic order. The moduli are Hill's means for a dense polycrystal at 0 K. They say how a perfect crystal gives at first, and nothing of when it yields or breaks. Our DFT code, VASP or ABINIT gives the forces and stresses, and our own scripts fit the constants to them. Outside our DFT code they also relax the atoms, and they correct VASP's stress for its cutoff."}, "notes": ["Our DFT code strained the relaxed crystal, in r²SCAN+D4."], "structure": {"origin_choice": 2, "cell": {"a": 8.193}, "sites": [["Ge", "8a", 0.125, 0.125, 0.125], ["Ge", "16d", 0.5, 0.5, 0.5], ["N", "32e", 0.258, 0.258, 0.258]], "relaxed_in": "r²SCAN+D4", "starting_structure": "a calculated one from the Materials Project"}, "values": {"bulk_modulus_in_GPa": 252, "shear_modulus_in_GPa": 185, "Young's_modulus_in_GPa": 446}, "notes_on_the_results": {"notes": ["Elastic constants in GPa (atoms relaxed under strains of about 1%): C₁₁ = 412, C₁₂ = 172, C₄₄ = 247.", "A polycrystal, by Hill's mean: bulk modulus 252 GPa, shear modulus 185 GPa, Young's modulus 446 GPa, Poisson's ratio 0.21.", "A scan of these strained cells with the program dftd4 found no sharp step in D4."]}, "run_times": {"this_calculation": ["Our DFT code, r²SCAN+D4 relaxation in a fixed cell for the elastic constants (14 atoms, 5×5×5 k-mesh, 4 steps): 9 s on 16 vCPUs (AMD EPYC).", "Our DFT code, r²SCAN+D4 relaxation in a fixed cell for the elastic constants, 2 runs (14 atoms, 5×5×5 k-mesh): 4 s (1 step) and 62 s (5 steps) on 4 vCPUs (AMD EPYC).", "dftd4, D4 dispersion coefficients under strain (14 atoms): 2 s on 4 vCPUs (AMD EPYC).", "Together these used 6.9 vCPU-minutes."]}}